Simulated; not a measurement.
{"formula": "Y4ZnSe2S", "space_group": "P2/m", "property": "orbital make-up of the electronic states", "method": {"name": "r²SCAN, with Löwdin's projections of the states", "program": "our DFT code", "known_error": "In our tests on 61 crystals, our DFT code and VASP agreed within 0.05 eV on a centre and 1 point on a share nine times in ten, but another choice of orbitals often changes a share by 10 to 60% of itself, and typically moves a centre by 0.1 eV, or by 0.3 for an early metal's d and 0.7 for a metal's p."}, "notes": ["Our DFT code projects the states on free atoms' orbitals, made orthogonal by Löwdin's method, and our own script averages over energy, so counts and shares are approximate.", "A shell's centre is the mean energy of the middle 80% of its filled states, over all its element's atoms, and its marks are the means around their 10% and 90% points. Its count includes its share of the bonds, so a formally empty shell has one too.", "In our tests against measurement (in arXiv:1505.05245 and arXiv:2007.11150), r²SCAN put the d states of Zn and Cd 1.6 to 3.2 eV too high.", "Energies are from the Fermi level, and states are counted down to −17 eV. A shell may have gaps between its marks, so its centre is a mean and needn't be a level. Weight in a distant band can pull a mark far out, and the centre too.", "Densities of states are of both spins, and are converged to about 5%, except beside narrow peaks and in dips. Those at the Fermi level are averaged over about 0.1 eV, so beside a steep edge they take in its tail.", "The rest of the states lies in shells that aren't named, such as most elements' outer s, or in no orbital, as between the atoms. Most metals' empty p shells aren't projected on, so their neighbours' counts and shares take in part of that weight.", "The d shell of Y is wide enough to take in part of the neighbours' states, so its weight in the filled states and at the Fermi level can be too high.", "These states are calculated without spin–orbit coupling, which would split Se 4p."], "values": {"filled_shells": {"Y 4d": {"electrons_per_atom": 2.2, "centre_eV": -2.76, "lower_mark_eV": null, "upper_mark_eV": -0.3}, "Zn 3d": {"electrons_per_atom": 9.9, "centre_eV": -7.23, "lower_mark_eV": -7.3, "upper_mark_eV": -7.2}, "Se 4p": {"electrons_per_atom": 4.6, "centre_eV": -4.64, "lower_mark_eV": -5.8, "upper_mark_eV": -3.8}, "S 3p": {"electrons_per_atom": 4.7, "centre_eV": -5.05, "lower_mark_eV": -6.0, "upper_mark_eV": -4.2}}, "states_at_the_fermi_level_per_eV_per_atom": 0.33, "mean_states_per_eV_per_atom_in_ranges_from_the_fermi_level": {"−1.5 to 0 eV": 0.5, "−0.3 to 0 eV": 0.42, "0 to 0.3 eV": 0.3, "0 to 1.5 eV": 0.44}, "shares_at_the_fermi_level_percent": {"Y 4d": 76, "Se 4p": 6, "S 3p": 1, "the rest": 17}, "states_at_the_fermi_level_per_eV_per_atom_of_its_element": {"Y 4d": 0.5, "Zn 3d": 0.011, "Se 4p": 0.081, "S 3p": 0.037}}, "structure": {"cell": {"a": 7.068, "b": 3.96, "c": 7.119, "beta": 108.46}, "sites": [["Y", "2m", 0.2525, 0, 0.7654], ["Y", "2n", 0.2459, 0.5, 0.2404], ["Zn", "1a", 0, 0, 0], ["Se", "1f", 0, 0.5, 0.5], ["Se", "1g", 0.5, 0, 0.5], ["S", "1e", 0.5, 0.5, 0]], "relaxed_in": "r²SCAN", "starting_structure": "a calculated one from the Alexandria database"}, "ground_state": {"method": "r²SCAN", "program": "our DFT code", "energy_above_hull_meV_per_atom": 24, "magnetic_order": "none"}, "notes_on_the_results": {"notes": ["Part of Y 4d lies far down, among the s bands, which pull its lower mark down to −8.6 eV, so that isn't given as a value.", "Within 1.5 eV of the Fermi level the density of states, per eV and atom and averaged over about 0.1 eV, is highest (0.72) at −0.95 eV. It stays above half of that from −1.18 to −0.08 eV. Within 1.5 eV of the Fermi level it is lowest (0.082) at the lower end of that range."]}, "run_times": {"this_property": ["Our DFT code, r²SCAN single point with density of states (8 atoms, 324 k-points, 1,700-point k-mesh for the density of states): 36 s on 16 vCPUs (AMD EPYC)."]}}